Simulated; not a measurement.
{"formula": "Li2Te", "space_group": "Fm-3m", "property": "relaxed structure and ground state", "method": {"name": "MS2", "program": "VASP 6.6.1", "in_general": "The crystal is relaxed with density functional theory in VASP, a plane-wave PAW code, using MS2, a meta-GGA functional, with spin. DFT starts from a learned potential's guess (PET-MAD or PET-OMat) where that lies near the starting structure, and from the starting structure too where the guess goes far. A few collinear magnetic orders are tried wherever a moment survives, and the relaxation keeps the starting symmetry unless such an order lowers it. All this is at 0 K, for perfectly ordered crystals, without zero-point energy, spin–orbit coupling, a Hubbard U or long-range dispersion forces. VASP gives the energies, forces and stresses, and our own optimiser moves the atoms and the cell, with the stress corrected for the finite cutoff. In our tests, runs on one structure settled in states up to 0.17 eV per atom apart, and volumes were up to 8% too small.", "caveats": ["Spin–orbit coupling, which is left out, may narrow this gap. In our tests on 257 tellurides, pooled over methods from PBE and r²SCAN to hybrids and G₀W₀, it took 0.2 eV off the gap in the median, and up to 0.6."]}, "structure": {"cell": {"a": 6.458}, "sites": [["Li", "8c", 0.25, 0.25, 0.25], ["Te", "4a", 0, 0, 0]], "relaxed_in": "MS2", "starting_structure": "a measured one from the Crystallography Open Database", "before_relaxation": {"space_group": "Fm-3m", "cell": {"a": 6.504}, "sites": [["Li", "8c", 0.25, 0.25, 0.25], ["Te", "4a", 0, 0, 0]]}}, "values": {"volume_Å3_per_atom": 22.44, "density_g_per_cm3": 3.49, "formation_energy_eV_per_atom": -1.093, "band_gap_eV": 2.84, "least_direct_gap_eV": 3.92, "magnetic_order": "none"}, "measured": ["Measured at an unlisted temperature: a = 6.504 Å (Zintl et al., Zeitschrift für Elektrochemie und angewandte physikalische Chemie 40, 588, 1934; COD 1010875). Cells that old were often given in kX units, and so may be 0.2% too short. The relaxed volume is 2.1% smaller."], "notes_on_the_results": {"notes": ["Relaxed Li₂Te: space group Fm-3m, 3 atoms in the primitive cell, 22.44 Å³ per atom, 3.49 g/cm³", "Neighbours: Li has 4 Te at 2.80 Å [LiTe₄ tetrahedron]. Te has 8 Li at 2.80 Å [TeLi₈ cube]. The shortest Li–Li distance is 3.23 Å.", "Formation energy: −1.093 eV per atom, from bcc Li (space group Im-3m) and trigonal Te (space group P3_121).", "Magnetism: no moments survive from a start with parallel spins.", "Band gap (MS2): 2.84 eV, indirect, from Γ to X. The least direct gap is 3.92 eV, at Γ. Spin–orbit coupling, which is left out, may narrow this gap. In our tests on 257 tellurides, pooled over methods from PBE and r²SCAN to hybrids and G₀W₀, it took 0.2 eV off the gap in the median, and up to 0.6."]}, "run_times": {"this_calculation": ["VASP, MS2 single point, 2 runs (3 atoms): 29 s (4×4×4 k-mesh, spin-polarised, light settings) and 34 s (7×7×7 k-mesh) on 4 vCPUs (AMD EPYC).", "The learned potential PET-OMat, finite-difference Hessian to precondition DFT's relaxation (3 atoms): 8 s on 4 vCPUs (AMD EPYC).", "VASP, MS2 relaxation (3 atoms, 4×4×4 k-mesh, 2 steps): 58 s on 4 vCPUs (AMD EPYC).", "VASP, MS2 single point with band energies (3 atoms, 5×5×5 k-mesh, bands at 65 k-points): 94 s on 4 vCPUs (AMD EPYC).", "Together these used 15 vCPU-minutes."]}}